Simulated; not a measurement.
{"formula": "CdSc2Se4", "space_group": "Fd-3m", "property": "electronic permittivity and Born charges", "method": {"name": "HSE06 perturbation theory, with the ions held, on the structure from r²SCAN+rVV10", "program": "dft", "known_error": "In our tests of HSE06 on 19 crystals without moments, the electronic permittivity was typically 2% from the measured one, and at worst 35% too low."}, "notes": ["The indices and the reflectance, at normal incidence, hold well below the gap and above the vibrations, and the polarisability is by Clausius and Mossotti's relation.", "Tensors have x along a and y in the plane of a and b, and a Born tensor is that of the atom at its site's listed position, with a row for each direction of the field.", "The structure's stability wasn't tested in HSE06."], "caution": "Some of these results are doubtful; see the notes after them.", "values": {"electronic_permittivity": 6.94, "refractive_index": 2.63, "principal_refractive_indices": [2.634, 2.634, 2.634], "birefringence": 0.0, "reflectance_below_the_gap": 0.202, "electronic_polarisability_Å3_per_formula_unit": 28.1, "electronic_permittivity_tensor": [[6.94, 0, 0], [0, 6.94, 0], [0, 0, 6.94]], "born_charges_e": [{"site": "Cd", "mean": 2.6}, {"site": "Sc", "mean": 3.52, "tensor": [[3.52, 0.63, 0.63], [0.63, 3.52, 0.63], [0.63, 0.63, 3.52]]}, {"site": "Se", "mean": -2.41, "tensor": [[-2.41, -0.16, -0.16], [-0.16, -2.41, -0.16], [-0.16, -0.16, -2.41]]}]}, "structure": {"origin_choice": 2, "cell": {"a": 11.229}, "sites": [["Cd", "8a", 0.125, 0.125, 0.125], ["Sc", "16d", 0.5, 0.5, 0.5], ["Se", "32e", 0.2596, 0.2596, 0.2596]], "relaxed_in": "r²SCAN+rVV10", "starting_structure": "a calculated one from the Materials Project"}, "ground_state": {"method": "r²SCAN+rVV10", "program": "dft", "energy_above_hull_meV_per_atom": 0, "magnetic_order": "none"}, "notes_on_the_results": {"notes": ["The DFT code puts the error of ε∞ from its k-points at 0.088, or 1.3% of its mean, which is within the 5% that we allow.", "Where the gap without exact exchange is narrow or closed, as it is here, HSE06's electronic permittivity can be far off.", "The remaining notes are on the crystal's structure and ground state.", "At its size, the gap in r²SCAN+rVV10 is typically 20 to 40% too narrow, by our tests, and can be under half the real one."]}, "run_times": {"this_property": ["HSE06 single point (14 atoms, 3×3×3 k-mesh): 19 s on 16 vCPUs (AMD EPYC).", "HSE06 DFPT permittivity and Born charges with their ground state (14 atoms, 3×3×3 k-mesh, 6×6×6 k-mesh for the field's response in a reduced basis, 2×2×2 k-mesh for the exact exchange in that response): 9.2 min on 32 vCPUs (AMD EPYC).", "Together these used 5.0 vCPU-hours."]}}